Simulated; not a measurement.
{"material": "ScGa₃ on 6H-SiC(0001)", "family": "contacts to silicon carbide", "design": {"semiconductor": "6H-SiC", "face": "(0001)", "contact": "ScGa3"}, "name": "ScGa₃ on 6H-SiC(0001)", "semiconductor": "6H-SiC", "semiconductor_face": "(0001)", "contact": "ScGa3", "contact_structure": "relaxed from COD 1523115", "contact_space_group": "Pm-3m", "spin": "none, so any magnetic order is left out", "terminating_element": null, "segregated_element": null, "method": "Periodic cells of alternating semiconductor and contact, each with two interfaces and its own orientation of the contact, which takes the strain. The learned potential PET-MAD chose each cell's endings and arrangement. Our DFT code then relaxed all but the semiconductor's middle in r²SCAN (PAW, 480 eV). A barrier joins r²SCAN's Fermi level to the bulk's HSE06 band edges through the electrostatic potential in that middle, with spin–orbit coupling in the valence edge. It is the named face's, and the interface energy is the mean of that face's and the opposite one's. The interface energy is against the bulk semiconductor and the strained contact, whose strain energy is the learned potential's, at the chemical potentials given, which are in the middle of any range that is left free, and against the pure element for any added atoms. That with no reservoir has each cell at the potentials that favour it least, of those that the two crystals allow. A relaxation has settled once its forces are under 0.12 eV/Å and the next step promises under 0.03 eV, or once they are under 0.35 eV/Å and two steps have gained under 0.03 eV.", "check_against_measurements": {"summary": "This method failed its comparison with measurements on such contacts. Against 8 published barriers of cleanly laid or reacted contacts on bare 6H-SiC, it was 0.39 eV off (root mean square), and 0.18 eV too high on average. Seven more, on oxygen-covered 3C-SiC, were 0.71 eV too low. Over all 15, the difference between two contacts was 0.51 eV off, which is worse than the 0.41 eV of predicting none, and had the right sign in only 12 of 23 pairs that differ by 0.2 eV or more. Most compounds, and interface energies, are unchecked. The calculated gaps are 0.11 to 0.14 eV under the measured ones in Hara's thesis (Kyoto University). So these values are this method's, and aren't known to be a real contact's.", "properties": {}}, "notes": ["with one cell, the barrier is that of the arrangement found, and another search could give a different one", "on this polar face the barrier is rough, as the potential's slope in the semiconductor's middle is followed in a straight line to the face", "every interface is clean and at 0 K; the search lets the outer 3 to 4 Å of each crystal mix, which for a reactive metal can take up most or all of the contact, as that may be only 11 Å thick", "the search is short and can miss the lowest arrangement, and the barriers have no image lowering or band bending", "the k-mesh is shifted to leave out the zone's centre, so states at a band's very edge aren't sampled; a negative barrier means that the Fermi level lies in the band, and its size is rough", "VASP supplied the band edges' small steps from the k-mesh to the true extrema, and the spin–orbit shift", "the search could add or remove outer atoms, so the element that meets the contact needn't be the one that usually ends this face"], "electron_barrier_eV": 0.82, "hole_barrier_eV": 2.09, "hse06_band_gap_eV": 2.91, "interface_energy_J_per_m2": 1.33, "interface_energy_with_no_reservoir_J_per_m2": 2.35, "values_are": "means over the cells", "cells_without_a_result": 0, "barrier_standard_error_eV": 0.27, "barrier_standard_error_is": "from the 0.27 eV by which such a contact's cells usually scatter", "chemical_potentials_against_the_elements_eV": {"Si": -0.36, "C": -0.36, "Sc": -1.04, "Ga": -0.35}, "cells": [{"contact_face": "(111)", "contact_strains_percent": [6.9, 6.9], "area_angstrom2": 32.8, "formula": "C36Ga15Sc9Si36", "electron_barrier_eV": 0.82, "hole_barrier_eV": 2.09, "interface_energy_J_per_m2": 1.33, "rough_electron_barrier_at_the_opposite_face_eV": 0.79, "k_mesh": [6, 6, 1], "largest_force_eV_per_angstrom": 0.085, "relaxation_settled": true, "thickest_mixed_layer_angstrom": 0.0, "contact_atoms": 24, "contact_atoms_over_3.6_angstrom_from_the_semiconductors": 16, "structure_from_the_learned_potential": {"lattice_angstrom": [[6.153, 0.0, 0.0], [-3.077, 5.329, 0.0], [-1.456, -2.62, 36.301]], "species": ["Sc", "Ga", "Ga", "Ga", "Ga", "Sc", "Sc", "Sc", "C", "C", "C", "C", "Si", "Si", "Si", "Si", "C", "C", "C", "C", "Si", "Si", "Si", "Si", "C", "C", "C", "C", "Si", "Si", "Si", "Si", "C", "C", "C", "C", "Si", "Si", "Si", "Si", "C", "C", "C", "C", "Si", "Si", "Si", "Si", "C", "C", "C", "C", "Si", "Si", "Si", "Si", "C", "C", "C", "C", "Si", "Si", "Si", "Si", "C", "C", "C", "C", "Si", "Si", "Si", "Si", "C", "C", "C", "C", "Si", "Si", "Si", "Si", "Sc", "Ga", "Ga", "Sc", "Sc", "Ga", "Ga", "Ga", "Ga", "Ga", "Sc", "Ga", "Ga", "Ga", "Sc", "Ga"], "cartesian_positions_angstrom": [[-1.587, 4.462, -14.745], [1.356, 4.495, -14.486], [-0.146, 1.899, -14.471], [3.163, 1.722, -14.359], [6.154, -0.007, -12.572], [1.561, 2.651, -12.198], [3.085, 0.025, -12.013], [4.595, 2.641, -12.009], [0.01, 3.545, -10.484], [3.072, 3.52, -10.408], [1.565, 0.906, -10.408], [4.59, 0.901, -10.392], [0.011, 1.748, -9.778], [1.566, 4.443, -9.777], [-1.566, 4.456, -9.776], [3.066, 1.781, -9.682], [-1.536, 4.438, -7.887], [-0.001, 1.781, -7.885], [1.533, 4.437, -7.884], [3.074, 1.776, -7.819], [-0.002, 0.0, -7.244], [-1.534, 2.666, -7.229], [-0.001, 5.322, -7.229], [1.531, 2.667, -7.226], [-0.001, -0.001, -5.354], [4.618, 2.666, -5.344], [3.075, -0.004, -5.344], [1.534, 2.666, -5.342], [1.538, 4.441, -4.715], [3.076, 1.776, -4.719], [-1.539, 4.441, -4.716], [-0.001, 1.775, -4.715], [1.538, 4.441, -2.831], [3.077, 1.776, -2.831], [-1.538, 4.441, -2.831], [0.0, 1.776, -2.831], [0.0, 3.553, -2.204], [1.538, 0.888, -2.204], [3.077, 3.553, -2.204], [4.615, 0.888, -2.204], [0.0, 3.553, -0.317], [1.538, 0.888, -0.317], [3.077, 3.553, -0.317], [4.615, 0.888, -0.317], [0.0, 0.0, 0.314], [4.615, 2.664, 0.314], [3.077, 0.0, 0.314], [1.538, 2.664, 0.314], [0.0, 0.0, 2.206], [4.615, 2.664, 2.206], [3.077, 0.0, 2.206], [1.538, 2.664, 2.206], [0.0, 3.553, 2.831], [1.538, 0.888, 2.831], [3.077, 3.553, 2.831], [4.615, 0.888, 2.831], [0.0, 3.555, 4.729], [1.538, 0.888, 4.72], [3.077, 3.554, 4.73], [4.614, 0.888, 4.72], [1.538, 4.446, 5.349], [3.076, 1.773, 5.342], [-1.538, 4.446, 5.349], [-0.001, 1.773, 5.34], [-0.001, 1.771, 7.233], [3.076, 1.77, 7.238], [-1.538, 4.451, 7.255], [1.539, 4.451, 7.254], [1.536, 2.664, 7.838], [4.615, 2.664, 7.839], [-3.076, 5.335, 7.881], [0.001, 5.332, 7.888], [1.529, 2.662, 9.719], [4.611, 2.662, 9.722], [-3.075, 5.334, 9.829], [0.001, 5.324, 9.838], [3.069, 1.811, 10.39], [-0.006, 1.806, 10.411], [1.553, 4.399, 10.41], [-1.547, 4.401, 10.413], [3.099, 0.028, 12.482], [1.598, 2.625, 12.665], [-1.481, 2.631, 12.679], [0.023, 0.029, 12.651], [3.146, 1.86, 15.103], [1.532, 4.483, 14.905], [-1.449, 4.507, 14.918], [0.068, 1.817, 14.968], [3.127, 3.743, 17.203], [4.728, 0.89, 17.272], [0.052, 3.583, 17.2], [1.565, 0.911, 17.267], [3.13, -0.048, 19.478], [1.471, 2.766, 19.524], [0.092, 0.007, 19.587], [-1.417, 2.742, 19.472]]}, "structure_relaxed_in_r2scan": {"lattice_angstrom": [[6.153, 0.0, 0.0], [-3.077, 5.329, 0.0], [-1.473, -2.606, 36.254]], "species": ["Sc", "Ga", "Ga", "Ga", "Ga", "Sc", "Sc", "Sc", "C", "C", "C", "C", "Si", "Si", "Si", "Si", "C", "C", "C", "C", "Si", "Si", "Si", "Si", "C", "C", "C", "C", "Si", "Si", "Si", "Si", "C", "C", "C", "C", "Si", "Si", "Si", "Si", "C", "C", "C", "C", "Si", "Si", "Si", "Si", "C", "C", "C", "C", "Si", "Si", "Si", "Si", "C", "C", "C", "C", "Si", "Si", "Si", "Si", "C", "C", "C", "C", "Si", "Si", "Si", "Si", "C", "C", "C", "C", "Si", "Si", "Si", "Si", "Sc", "Ga", "Ga", "Sc", "Sc", "Ga", "Ga", "Ga", "Ga", "Ga", "Sc", "Ga", "Ga", "Ga", "Sc", "Ga"], "cartesian_positions_angstrom": [[-1.499, 4.416, -14.67], [1.425, 4.623, -14.443], [-0.214, 1.791, -14.45], [3.209, 1.699, -14.359], [6.271, -0.053, -12.565], [1.537, 2.665, -12.312], [3.086, 0.023, -11.987], [4.6, 2.641, -11.991], [0.005, 3.548, -10.464], [3.069, 3.528, -10.4], [1.554, 0.904, -10.397], [4.595, 0.899, -10.386], [0.014, 1.754, -9.773], [1.564, 4.437, -9.774], [-1.57, 4.457, -9.772], [3.056, 1.787, -9.712], [-1.536, 4.438, -7.882], [-0.0, 1.781, -7.879], [1.534, 4.438, -7.879], [3.076, 1.776, -7.835], [-0.003, 0.001, -7.246], [-1.536, 2.664, -7.236], [0.001, 5.325, -7.236], [1.534, 2.666, -7.231], [-0.001, 0.0, -5.351], [4.616, 2.666, -5.344], [3.076, -0.003, -5.345], [1.535, 2.666, -5.341], [1.537, 4.441, -4.716], [3.076, 1.776, -4.719], [-1.539, 4.441, -4.717], [-0.001, 1.777, -4.716], [1.538, 4.441, -2.831], [3.077, 1.776, -2.831], [-1.538, 4.441, -2.831], [0.0, 1.776, -2.831], [0.0, 3.553, -2.204], [1.538, 0.888, -2.204], [3.077, 3.553, -2.204], [4.615, 0.888, -2.204], [0.0, 3.553, -0.317], [1.538, 0.888, -0.317], [3.077, 3.553, -0.317], [4.615, 0.888, -0.317], [0.0, 0.0, 0.314], [4.615, 2.664, 0.314], [3.077, 0.0, 0.314], [1.538, 2.664, 0.314], [0.0, 0.0, 2.206], [4.615, 2.664, 2.206], [3.077, 0.0, 2.206], [1.538, 2.664, 2.206], [0.0, 3.553, 2.831], [1.538, 0.888, 2.831], [3.077, 3.553, 2.831], [4.615, 0.888, 2.831], [-0.001, 3.555, 4.723], [1.537, 0.889, 4.716], [3.076, 3.554, 4.726], [4.613, 0.889, 4.716], [1.537, 4.447, 5.348], [3.075, 1.773, 5.344], [-1.538, 4.447, 5.348], [-0.002, 1.774, 5.339], [-0.003, 1.773, 7.225], [3.074, 1.769, 7.235], [-1.537, 4.45, 7.243], [1.537, 4.45, 7.243], [1.533, 2.666, 7.846], [4.613, 2.666, 7.846], [-3.076, 5.334, 7.871], [0.0, 5.328, 7.893], [1.528, 2.659, 9.718], [4.608, 2.66, 9.718], [-3.072, 5.331, 9.796], [0.004, 5.312, 9.827], [3.066, 1.803, 10.401], [-0.011, 1.801, 10.415], [1.566, 4.4, 10.411], [-1.552, 4.401, 10.412], [3.105, 0.07, 12.46], [1.61, 2.546, 12.78], [-1.44, 2.55, 12.779], [0.032, 0.004, 12.694], [3.142, 1.855, 15.163], [1.577, 4.496, 14.961], [-1.474, 4.515, 14.964], [0.062, 1.793, 15.036], [3.137, 3.682, 17.298], [4.734, 0.884, 17.322], [0.071, 3.589, 17.21], [1.545, 0.897, 17.308], [3.121, -0.024, 19.48], [1.522, 2.764, 19.538], [0.079, 0.054, 19.655], [-1.417, 2.776, 19.476]]}}], "notes_on_the_results": {"notes": ["the search could add or remove atoms at the chemical potentials given, as if from a reservoir, and the interface energy includes what that gained; had the two crystals been their only source, with pure elements left over, the same cells would give 2.35 J/m², or less if those elements reacted in turn"]}, "run_times": ["structure search with the learned potential PET-MAD (96 atoms): 387 s on 16 vCPUs (AMD EPYC).", "r²SCAN relaxation in our DFT code (96 atoms): 251 s on 16 vCPUs (Intel Xeon).", "r²SCAN single point in our DFT code (96 atoms): 217 s on 16 vCPUs (AMD EPYC)."]}